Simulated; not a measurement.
{"step": "C2H6* → C2H5* + H*", "face": "NbSi₂(10-12)", "about": "Part of a network of reactions for the thermal atomic layer deposition of NbSi2 on itself. The slab was cut from the crystal at rev-vdW-DF2's lattice (a = 4.810, c = 6.607 Å), and is 7.6 Å thick, with its lowest 52% of atoms held and Si outermost. In rev-vdW-DF2 it had the lowest surface energy, by only 1 to 3%, of 24 endings of 6 low-index faces that aren't polar, each in its smallest cell, at chemical potentials midway between those of the film's equilibria with its two neighbouring solids. In rev-vdW-DF2's tests of this slab with Cl, CO and an adatom, a finer k-mesh than the energies' moved an energy of adsorption by up to 0.006 eV (0.5%), a wider cell (where the site was the same) by 0.01 eV (1.0%), and more held layers by 0.03 eV (2.5%), where the percentages are of those energies' mean size.", "method": "Plane-wave PAW DFT in our DFT code. rev-vdW-DF2 made the structures and vibrations, from starts that learned potentials proposed, and r²SCAN+rVV10, optB88-vdW and RPBE are single points on those structures. optB88-vdW is close kin to rev-vdW-DF2, so their agreement shows little, and RPBE has no dispersion, so it binds large fragments too weakly. A star marks what is adsorbed. Each fragment is alone in its cell on a clean face, where a film that grows is crowded and rough. Energies are electronic, with no zero-point energy unless they say so. The slab is Nb27Si60, with its lowest 45 atoms held, in a cell of 1.53 nm² by 25 Å, with a dipole correction. Its k-mesh is 2×2 shifted for structures and 3×3 shifted for energies, which are extrapolated from a Gaussian smearing of 0.2 eV. Each energy had a search for lower electronic states. rev-vdW-DF2's also tested for a magnet, and the other methods have spin only where it found one. Wavenumbers are with the slab held still, so by the reduced mass the stretch of a bond to one of its atoms is too low, by up to about half where that atom is much the lighter. Reactants and products are each at their lowest found, and apart, from runs that aren't among those timed here. Free molecules and solids were relaxed in rev-vdW-DF2 too, in cells and meshes of their own, and each method has one cutoff for them and the slab. Atoms count as bonded within 1.22 times the sum of their covalent radii plus 0.1 Å, and hollows of different stacking aren't told apart.", "search": "The learned potential PET-MAD began 18 scans and 40 guesses with the bonds half made, and refined the lowest, which it also tried at 24 other places. Another learned potential climbed from 32 copies of the lowest tops. DFT tried 4 of the lowest paths, and a lower one may exist. Moves between sites and conformers are taken to be faster than the step. One calculator jumped between all these structures, which is the likely cause of any warning on its trajectory's energy.", "known_errors": ["Against 15 barriers of small molecules on Ru, Rh, Ir and NiAl, derived from measurements (three are those of functionals that match molecular beams, one of them RPBE), the mean absolute error was 0.41 eV (46% of the mean size) in rev-vdW-DF2, 0.50 (55%) in r²SCAN+rVV10, 0.35 (39%) in optB88-vdW and 0.16 (18%) in RPBE. On average rev-vdW-DF2 put the 7 from the gas 0.56 eV (77%) too low, the 5 splittings on the surface 0.29 eV (31%) too low and the 3 recombinations 0.28 eV (22%) too high. In rev-vdW-DF2, 29 differences between them of over 0.2 eV (0.87 on average) were 58% off, and 86% had the right sign. So rev-vdW-DF2 missed our pass mark (0.2 eV and 25%, with differences under 50% off and 85% right in sign). RPBE met it. Trends between faces are barely tested. No measured case had a halogen, a precursor or a large ligand, or was on Mo or a silicide.", "A random 162 steps were searched again on PET-MAD alone, about three times as hard and from another seed. In rev-vdW-DF2 its top was over 0.1 eV lower (about 14% of a typical barrier) in 24, and that much higher in 11. Only 10 of the lower ones were converged saddles that lead to the products, and those were at most 0.5 eV lower.", "As a test of the program alone, VASP made r²SCAN+rVV10 single points on the same structures for 1099 steps of smaller fragments without spin. Its barriers differed from our DFT code's by a mean 0.004 eV (0.6% of their mean size), and by at most 0.03."], "outcome": "The top is a saddle that was converged on DFT's forces, with a negative curvature along its mode. DFT relaxations from its two sides gave the structures before and after it. Those could stop at 0.05 eV/Å, so either may be a shelf and no true minimum.", "top_above_the_reactants_eV": {"rev-vdW-DF2": 1.09, "r²SCAN+rVV10": 1.1, "optB88-vdW": 1.17, "RPBE": 1.41, "range": "0.32 eV, 27% of their mean size (0.08 eV without RPBE)"}, "top_above_the_free_molecule_eV": {"rev-vdW-DF2": 0.86, "r²SCAN+rVV10": 0.87, "optB88-vdW": 0.89, "RPBE": 1.52, "range": "0.66 eV, 64% of their mean size (0.03 eV without RPBE)", "signs": "agree"}, "reaction_energy_eV": {"rev-vdW-DF2": -0.42, "r²SCAN+rVV10": -0.58, "optB88-vdW": -0.32, "RPBE": -0.01, "range": "0.57 eV, 171% of their mean size (0.26 eV without RPBE)", "signs": "too near zero to tell"}, "rates": {"about": "By transition-state theory, at kT/h over the highest in free energy of the top and the two sides, with no tunnelling, diffusion or count of equivalent paths. Where two fragments meet, a constant is per site, and is to be multiplied by both coverages. The adsorbate's atoms vibrate harmonically on a rigid slab, with imaginary modes and those under 50 cm⁻¹ raised to that, which understates the entropy of what is loosely bound.", "°C": [200, 300, 400], "forward": {"rev-vdW-DF2_zero_point_change_to_the_top_eV": -0.15, "rev-vdW-DF2_prefactor_over_the_top_at_300_°C_per_s": "5.4e+10", "log10_rate_constant_per_s": {"rev-vdW-DF2": [0.7, 2.4, 3.7], "r²SCAN+rVV10": [0.6, 2.4, 3.6], "optB88-vdW": [-0.2, 1.7, 3.0], "RPBE": [-2.7, -0.4, 1.3], "range": [3.4, 2.8, 2.4], "range_without_RPBE": [0.9, 0.7, 0.7]}}, "backward": {"rev-vdW-DF2_zero_point_change_to_the_top_eV": -0.04, "rev-vdW-DF2_prefactor_over_the_top_at_300_°C_per_s": "1.5e+13", "log10_rate_constant_per_s": {"rev-vdW-DF2": [-2.5, 0.3, 2.2], "r²SCAN+rVV10": [-4.4, -1.3, 0.9], "optB88-vdW": [-2.4, 0.3, 2.3], "RPBE": [-1.6, 1.0, 2.9], "range": [2.8, 2.3, 2.0], "range_without_RPBE": [2.0, 1.6, 1.4]}}, "from_the_gas": {"about": "Of an ideal gas that is trapped at every collision, and then either leaves or takes this step, on 15 sites a nm².", "collisions_per_site_and_s_at_10_Pa": [15000.0, 13000.0, 12000.0], "log10_chance_per_collision": {"rev-vdW-DF2": [-11.1, -9.6, -8.5], "r²SCAN+rVV10": [-11.3, -9.7, -8.6], "optB88-vdW": [-11.4, -9.9, -8.7], "RPBE": [-18.1, -15.4, -13.4], "range": [7.0, 5.8, 4.9], "range_without_RPBE": [0.3, 0.3, 0.2]}}}, "in_rev-vdW-DF2": {"apart": {"C2H6*": "no bond to the slab", "C2H5*": "C to 1 Nb and 1 Si; H to 1 Nb", "H*": "H to 1 Nb and 1 Si"}, "along_the_path": {"before": {"eV_against_the_top_on_the_structures_mesh": -1.05, "parting_C5–H8_Å": 1.1, "bonded": "no bond to the slab"}, "top": {"eV_against_the_top_on_the_structures_mesh": 0.0, "parting_C5–H8_Å": 1.7, "bonded": "C to 1 Nb; H to 1 Nb and 1 Si"}, "after": {"eV_against_the_top_on_the_structures_mesh": -0.77, "parting_C5–H8_Å": 2.95, "bonded": "C to 1 Si; H to 1 Nb; H to 1 Nb and 1 Si"}}, "at_the_top": {"bonds_to_the_slab_Å": {"C5–Nb(s)": [2.56], "H8–Si(s)": [1.74], "H8–Nb(s)": [1.91]}, "own_bonds_Å": {"C1–H2": 1.1, "C1–H3": 1.1, "C1–H4": 1.1, "C1–C5": 1.52, "C5–H6": 1.1, "C5–H7": 1.1}, "bader_charge_e": -0.58, "bader_charges_e": {"C1": 0.03, "H2": -0.01, "H3": 0.0, "H4": -0.01, "C5": -0.24, "H6": 0.01, "H7": 0.0, "H8": -0.35}, "work_function_eV": {"clean": 4.98, "with_it": 4.74}, "d_band_centre_of_the_bonded_atoms_when_clean_eV": 0.64, "largest_move_of_a_slab_atom_Å": 0.13, "wavenumbers_cm-1": "616i 75 99 169 196 285 320 681 730 895 943 993 1098 1193 1358 1407 1428 1433 1494 2910 2947 2965 2977 3000", "structure_Å": "C1 0.00 0.00 2.62; H2 -1.04 -0.34 2.50; H3 0.21 0.05 3.70; H4 0.05 1.03 2.22; C5 0.99 -0.92 1.93; H6 2.02 -0.54 1.98; H7 1.00 -1.92 2.38; H8 -0.16 -1.56 0.86; Nb(s) 0.98 -1.15 -0.62; Si(s) -1.38 -2.37 -0.07"}}, "notes": ["In RPBE the reactant lies above the free molecule at this structure, so that method's rates here mean little.", "No barrier was sought between the gas and its adsorbed state."], "run_times": ["a search for a fragment's poses with the learned potential PET-MAD (95 atoms): 155 s on 16 vCPUs (AMD EPYC).", "a search for a step's saddles with the learned potential PET-MAD (95 atoms): 1,996 s on 16 vCPUs (AMD EPYC).", "rev-vdW-DF2 search for a saddle and its ends in our DFT code, with the learned potential PET-MAD choosing the steps, 2 runs (95 atoms): 552 to 1,076 s each on 16 vCPUs (AMD EPYC).", "rev-vdW-DF2 relaxation of a slab in our DFT code (87 atoms): 33 s on 16 vCPUs (AMD EPYC).", "rev-vdW-DF2 single point on a slab in our DFT code, with a search for lower electronic states, 3 runs (87 to 95 atoms): 16 to 251 s each on 16 vCPUs (AMD EPYC).", "r²SCAN+rVV10 single point on a slab in our DFT code, with a search for lower electronic states, 2 runs (87 to 95 atoms): 89 to 500 s each on 16 vCPUs (AMD EPYC, Intel Xeon).", "optB88-vdW single point on a slab in our DFT code, with a search for lower electronic states, 2 runs (87 to 95 atoms): 48 to 160 s each on 16 vCPUs (AMD EPYC, Intel Xeon).", "RPBE single point on a slab in our DFT code, with a search for lower electronic states, 2 runs (87 to 95 atoms): 24 to 79 s each on 16 vCPUs (AMD EPYC).", "searches for saddles and their ends with a learned potential, and not DFT (95 atoms): 34 s on one shared H100.", "rev-vdW-DF2 force constants of an adsorbate by finite differences in our DFT code, 2 runs (95 atoms): 294 to 780 s each on 16 vCPUs (AMD EPYC, Intel Xeon)."]}